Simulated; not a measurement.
{"formula": "NiGa2O4", "space_group": "P4_122", "property": "Bader charges", "method": {"name": "r²SCAN+U (U = 2.4 eV on Ni), with Bader's analysis of the density", "program": "our DFT code", "known_error": "In our tests on over 100 crystals, our DFT code's and VASP's mean charges of an element differed by 0.01 e in the median, and by about 0.3 e at most, in perchlorates, where our DFT code's match a calculation with all the electrons."}, "notes": ["Sites are numbered by element in the order of the structure's list, and are given only where an element's atoms differ by 0.05 e or more.", "A Bader charge is not an oxidation state: in a salt it's usually smaller, and in an alloy it also counts how the atoms share the space.", "Our own script averages the atoms' charges, and gives any maximum of the density on a bond between two like atoms of a non-metal or metalloid to those atoms.", "The remaining notes are on the crystal's structure and ground state.", "In our tests on oxides of divalent Mn or Ni, the gap in r²SCAN with a U was mostly too narrow, by up to 1.8 eV.", "r²SCAN+U can choose the wrong magnetic order, or give one to a crystal that really has none."], "values": {"mean_charges_e": {"Ni": 1.32, "Ga": 1.97, "O": -1.32}, "charges_of_unlike_sites_e": {"Ga1": 2.01, "Ga2": 1.93}, "mean_basin_volumes_Å3": {"Ni": 8.3, "Ga": 7.8, "O": 11.7}}, "structure": {"cell": {"a": 5.85, "c": 8.252}, "sites": [["Ni", "4a", 0, 0.2445, 0], ["Ga", "4b", 0.5, 0.242, 0], ["Ga", "4c", 0.2536, 0.2536, 0.375], ["O", "8d", 0.0104, 0.2589, 0.7503], ["O", "8d", 0.259, 0.4862, 0.9901]], "relaxed_in": "r²SCAN+U (U = 2.4 eV on Ni)", "starting_structure": "a calculated one from the Open Quantum Materials Database"}, "ground_state": {"method": "r²SCAN+U", "program": "our DFT code", "energy_above_hull_meV_per_atom": 0, "magnetic_order": "antiferromagnetic"}, "run_times": {"this_property": ["Our DFT code, r²SCAN+U single point with Bader charges (56 atoms, 96 k-points, spin-polarised): 97 s on 16 vCPUs (AMD EPYC)."]}}